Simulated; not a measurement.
{"formula": "O2F", "space_group": "Cm", "property": "band gap", "method": {"name": "HSE06, without phonons or spin–orbit coupling", "program": "dft"}, "notes": ["Whether the gap is direct is judged in the zone of the magnetic cell, which is twice as large as the crystal's primitive cell and folds its bands.", "The remaining notes are on the crystal's structure and ground state.", "r²SCAN+rVV10 can choose the wrong magnetic order, or give one to a crystal that really has none."], "structure": {"cell": {"a": 4.953, "b": 4.985, "c": 3.417, "beta": 111.38}, "sites": [["O", "2a", 0, 0, 0], ["O", "2a", 0.2096, 0, 0.9176], ["F", "2a", 0.5204, 0, 0.3638]], "relaxed_in": "r²SCAN+rVV10", "starting_structure": "a calculated one from the Alexandria database"}, "values": {"band_gap_eV": 3.72, "gap_type": "indirect", "least_direct_gap_eV": 3.9, "sizes_of_the_largest_moments_within_atomic_spheres_μB": {"O": 0.45, "F": 0.35}}, "ground_state": {"method": "r²SCAN+rVV10", "program": "dft", "energy_above_hull_meV_per_atom": 4, "band_gap_eV": 1.66, "magnetic_order": "antiferromagnetic"}, "notes_on_the_results": {"notes": ["The remaining notes are on the crystal's structure and ground state.", "The crystal's relaxation began in space group P1 with 6 atoms in the primitive cell, and ended within 0.03 Å of the higher symmetry of space group Cm."]}, "run_times": {"this_property": ["HSE06 single point with band energies (6 atoms, 96 k-points, bands at 1 k-point, spin-polarised): 19 s on 16 vCPUs (Intel Xeon)."]}}